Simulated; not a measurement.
{"formula": "SrCuAs", "space_group": "P6_3/mmc", "property": "surface energy and band edges", "of": {"face": "(1 0 -1 2)", "termination": "CuAs, with 2 Sr at 0.47 Å beneath it as cut"}, "method": {"name": "r²SCAN on a slab, with HSE06 for the band edges that are marked so", "program": "dft", "known_error": "In our tests on ten faces, ionisation energies were on average 0.4 eV off in HSE06 and 0.8 in r²SCAN, and up to 1.1 and 1.7 too low (MgO), and seven faces' affinities 0.3 and 0.4 eV off on average, and up to 0.9 and 1.2; the surface energy is untested."}, "notes": ["Those differ slightly, which adds to the error of any difference between the runs, and can by itself fail a check.", "The cut breaks 12.5 Sr–As (3.26 Å), 12.5 Sr–Cu (3.26 Å) and 4.2 Cu–As (2.45 Å) bonds per nm², for the two new faces together.", "The Sr–Cu pairs were taken for bonds by their distances alone. Here those atoms are at most weakly bonded to each other, so those pairs are better read as contacts.", "The slab is bare and stoichiometric. A learned potential (PET-OMat) chose its cut and starting positions, from which r²SCAN relaxed it, with its middle held. A reconstruction may have been missed."], "caution": "The crystal's structure or ground state is in some doubt; see the notes after the results.", "structure": {"cell": {"a": 4.248, "c": 8.566}, "sites": [["Sr", "2a", 0, 0, 0], ["Cu", "2c", "1/3", "2/3", 0.25], ["As", "2d", "1/3", "2/3", 0.75]], "relaxed_in": "r²SCAN", "starting_structure": "a calculated one from the Materials Project", "slab": {"atoms": 42, "thickness_A": 19.5, "surface_cell": {"a": 4.25, "b": 11.29, "gamma": 90.0}}}, "values": {"surface_energy_J_per_m2": 0.82, "ionisation_energy_eV": 2.9, "electron_affinity_eV": 2.8, "ionisation_energy_hse06_eV": 3.1, "electron_affinity_hse06_eV": 2.57, "gap_at_face_eV": 0.11, "tensile_surface_stress_averaged_over_directions_N_per_m": 0.1, "outer_atoms_move_out_from_slab_middle_A": {"As": -0.13, "Cu": -0.23}}, "ground_state": {"method": "r²SCAN", "program": "dft", "energy_above_hull_meV_per_atom": 0, "magnetic_order": "none"}, "notes_on_the_results": {"notes": ["The remaining notes are on the crystal's structure and ground state.", "In r²SCAN, a gap as narrow as this crystal's is often half the real one, or less."]}, "run_times": {"this_property": ["The learned potential PET-OMat, first guess at the structure, which DFT may not use (6 atoms): 7 s on 4 vCPUs (Intel Xeon).", "The learned potential PET-OMat, screening and relaxations of candidate slabs, 3 runs (at most 128 atoms): from 24 s (1 face) to 3.0 min (13 faces) on 16 vCPUs, summing to 3.9 min.", "r²SCAN relaxation in a fixed cell, 7 runs (cell with vacuum): from 23 s (24 atoms, 45 k-points, 3 steps) to 76 s (84 atoms, 9 k-points, 4 steps) on 16 vCPUs (AMD EPYC), summing to 5.6 min.", "r²SCAN single point, 8 runs: from 23 s (12 atoms, 832 k-points) to 4.1 min (42 atoms, 78 k-points, cell with vacuum) on 16 vCPUs, summing to 9.9 min.", "r²SCAN single point, 5 runs: from 18 s (6 atoms, 210 k-points) to 93 s (6 atoms, 1,560 k-points) on 4 vCPUs (AMD EPYC), summing to 3.5 min.", "r²SCAN single point with band energies, 2 runs (cell with vacuum): 76 s (42 atoms, 21 k-points, bands at 21 k-points) and 3.2 min (84 atoms, 12 k-points, bands at 17 k-points) on 16 vCPUs (AMD EPYC).", "r²SCAN single point with band energies (6 atoms, 196 k-points, bands at 1 k-point): 8 s on 4 vCPUs (AMD EPYC).", "HSE06 single point with band energies, 2 runs (6 atoms, 196 k-points): 26 s (bands at 1 k-point) and 28 s (bands at 3 k-points) on 16 vCPUs (AMD EPYC).", "HSE06 single point, 2 runs (cell with vacuum): 9.0 min (24 atoms, 15 k-points) and 32 min (30 atoms, 8 k-points) on 16 vCPUs (AMD EPYC).", "HSE06 single point (60 atoms, 4 k-points, cell with vacuum): 3.6 h on 32 vCPUs (AMD EPYC).", "r²SCAN single point, 2 runs (104 k-points, cell with vacuum): 1.9 min (24 atoms) and 2.5 min (36 atoms) on 16 vCPUs (AMD EPYC).", "r²SCAN single point (24 atoms, 15 k-points, cell with vacuum): 67 s on 4 vCPUs (AMD EPYC).", "Together these used 135 vCPU-hours.", "These runs were for 4 cuts of its faces together."]}}